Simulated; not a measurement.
{"formula": "AgCuNi2F8", "space_group": "Cmmm", "property": "electric field gradients and quadrupole couplings", "method": {"name": "r²SCAN+U (U = 3 eV on Cu and 2.4 eV on Ni)", "program": "our DFT code", "known_error": "In our tests on 74 crystals, none a known magnet or with a U, 83 quadrupole couplings lay typically 10% from the measured ones, but small ones can be far off, and in four salts with nearly degenerate d orbitals Fe's Mössbauer splittings were mostly 1.6 to 3 times too large."}, "notes": ["The gradients are for atoms at rest. Vzz is the tensor's principal value of largest size. A coupling is the size of eQVzz/h, for the isotope's tabulated quadrupole moment Q (Stone, IAEA, INDC(NDS)-0833, 2021). A site's number counts its element's sites in the structure's order.", "The gradient at Ni is less sure than the known error says. In our repeats of gradients over 0.3 × 10²¹ V/m² that passed our other checks, our DFT code's and VASP's sizes differed by over a quarter at 17 of 48 sites of Ni and 12 of 44 of Ir, against 4% of all others.", "The gradients are those of the magnetic state, whose order, uneven filling of the orbitals or slight distortion can give a site a gradient or an asymmetry that the structure's symmetry forbids. Where it makes a site's atoms differ, the largest is given. An NQR line leaves out the hyperfine field of that order, which would split it.", "The remaining notes are on the crystal's structure and ground state.", "r²SCAN+U can choose the wrong magnetic order, or give one to a crystal that really has none.", "Where Cu is beyond divalent, the gap and the moments can be false: r²SCAN with a U gave both to LaCuO₃, whose films are paramagnetic metals (Wang et al., arXiv:2504.07369, 2025)."], "caution": "Some of these results are doubtful; see the notes after them.", "structure": {"cell": {"a": 6.66, "b": 6.776, "c": 6.405}, "sites": [["Ag", "2a", 0, 0, 0], ["Cu", "2d", 0, 0, 0.5], ["Ni", "4l", 0, 0.5, 0.2614], ["F", "4i", 0, 0.3142, 0], ["F", "4j", 0, 0.3125, 0.5], ["F", "8o", 0.203, 0, 0.2799]], "relaxed_in": "r²SCAN+U (U = 3 eV on Cu and 2.4 eV on Ni)", "starting_structure": "a calculated one from the Alexandria database"}, "values": {"sites": {"Ag": {"Vzz_1e21_V_per_m2": 26.8, "asymmetry": 0.23}, "Cu": {"Vzz_1e21_V_per_m2": -30.4, "asymmetry": 0.01, "Vzz_axis": "along b (towards a neighbouring F)", "isotope": "63Cu", "quadrupole_coupling_size_MHz": 162, "highest_NQR_line_MHz": 80.8}, "Ni": {"Vzz_1e21_V_per_m2": -2.37, "asymmetry": 0.16, "isotope": "61Ni", "quadrupole_coupling_size_MHz": 9.29, "highest_NQR_line_MHz": 4.66}, "F1": {"Vzz_1e21_V_per_m2": -10.6, "asymmetry": 0.82}, "F2": {"Vzz_1e21_V_per_m2": -9.58, "asymmetry": 0.15}, "F3": {"Vzz_1e21_V_per_m2": -9.66, "asymmetry": 0.89}}}, "ground_state": {"method": "r²SCAN+U", "program": "our DFT code", "energy_above_hull_meV_per_atom": 50, "magnetic_order": "ferrimagnetic"}, "notes_on_the_results": {"notes": ["By Löwdin's projections, Cu's d orbitals hold 9.13 electrons, and dxy + dx²−y² − (dxz + dyz)/2 − dz² is −0.79, with z along the axis of Vzz. These counts move charge from anions to cations, so they compare only between sites with like neighbours, and to about 0.03 electron. A positive imbalance makes Vzz more positive, but uneven p orbitals, which aren't counted, often outweigh it.", "Where the asymmetry is near 1, Vzz's sign and axis say little.", "The remaining notes are on the crystal's structure and ground state.", "The electrons with a U may settle in several states, and this is the lowest that a search found in this cell.", "The crystal has moments on Ag, which has no U, and in our tests on such compounds so narrow a gap in r²SCAN+U was typically a seventh of HSE06's."]}, "run_times": {"this_property": ["Our DFT code, r²SCAN+U single point with electric field gradients (12 atoms, 256 k-points, spin-polarised): 60 s on 4 vCPUs (AMD EPYC).", "Our DFT code, r²SCAN+U single point (12 atoms, 256 k-points, spin-polarised): 74 s on 4 vCPUs (AMD EPYC).", "Together these used 8.9 vCPU-minutes."]}}